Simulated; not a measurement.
{"material": "amorphous Ga₀.₇Ba₀.₃O₁.₃₅ on GaN", "family": "amorphous insulators on GaN and silicon carbide", "design": {"channel": "GaN", "host": "Ga", "guest": "Ba", "share": 0.3, "nitrogen": 0}, "what": "one cell of amorphous Ga₀.₇Ba₀.₃O₁.₃₅", "formula": "Ba14Ga34O65", "method": "Quenched from the melt with the learned potential PET-MAD, which also gave the vibrations, and relaxed with its cell in r²SCAN (our DFT code). The gap with vibrations is from one snapshot, so its difference from the gap at rest is noisy. A gap is at Γ. It passes over one filled level for every 20 anions, and up to as many empty ones that are spread over fewer than ten atoms. The optical permittivity is from r²SCAN in VASP.", "check_against_measurements": {"summary": "Barriers for holes were compared with 18 photoemission values from three groups, mostly of simple oxides on GaN. A change of insulator within one group's values was 0.63 eV off, against 1.03 eV for predicting no change, but among the metal oxides alone it was hardly better than predicting no change. Barriers for electrons failed the same check (1.6 eV off, no better than no change), and oxynitrides, the interface's own dipole and the other properties are unchecked.", "properties": {"barrier for holes": {"bar": "missed, with an error in a change of 0.63 eV, where 0.5 was allowed and predicting no change gives 1.03", "least_change_taken_as_resolved": "0.65 eV"}}, "failed": {"barrier for electrons": "an error in a change of 1.63 eV, against a bar of 0.50 and 1.60 for predicting no change"}}, "known_limit": "Against 12 measured cases on GaN and SiC, ten of this method's conduction edges were within about 0.8 eV, as often high as low. MgO's was about 3 eV too low, and that of an oxide of Al and Ti 1.5 eV too high. So a change in the barrier for electrons between insulators was no better than predicting none.", "caveats": ["By our own rule, a cell is partly crystallised if its cations' strongest Bragg peak is over half a perfect crystal's. Glassy ones have 0.15 to 0.4 of it, and some lie between.", "The hybrid's gaps of these glasses can miss those of real films by about 2 eV either way. Silica's is 9.9 eV against a measured 8.9 (Afanas'ev and Stesmans, 2000), and MgO's barriers on GaN are 2.3 eV for holes and 0.1 for electrons, against a measured 1.2 and 2.8 (Supardan and colleagues, 2019)."], "quench_ps": 13.8, "partly_crystallised": false, "density_g_cm3": 4.951, "optical_permittivity_zz": 3.199, "gap_ev": {"r2scan": 2.976, "hse06": 4.031, "dielectric_dependent_pbe0": 5.349, "dielectric_dependent_pbe0_with_vibrations": 5.007}, "cations": {"Ba": {"anions_around": 5.929, "median_bond_angstrom": 2.744}, "Ga": {"anions_around": 4.088, "median_bond_angstrom": 1.857}}, "largest_force_left_ev_angstrom": 0.04, "structure_from_learned_potential": {"lattice_angstrom": [[12.164, 0.0, 0.0], [0.0, 12.164, 0.0], [0.0, 0.0, 12.164]], "sites_fractional": [["Ga", 0.2105, 0.997, 0.1753], ["Ba", 0.1166, 0.7262, 0.2676], ["Ba", 0.9596, 0.5403, 0.6766], ["Ba", 0.3272, 0.8211, 0.9915], ["Ga", 0.1371, 0.3141, 0.5921], ["O", 0.721, 0.7501, 0.1086], ["O", 0.4215, 0.922, 0.3572], ["O", 0.0809, 0.8717, 0.8596], ["Ga", 0.5154, 0.1735, 0.4404], ["Ga", 0.9773, 0.7789, 0.5137], ["O", 0.8385, 0.1656, 0.4902], ["O", 0.1887, 0.9722, 0.6886], ["Ga", 0.3274, 0.5448, 0.2782], ["O", 0.1192, 0.9948, 0.0463], ["O", 0.4039, 0.9853, 0.8268], ["O", 0.6393, 0.0612, 0.7936], ["O", 0.1218, 0.737, 0.0426], ["O", 0.9554, 0.8275, 0.1586], ["O", 0.5028, 0.2963, 0.5239], ["Ba", 0.2276, 0.995, 0.4581], ["O", 0.0878, 0.1621, 0.8472], ["Ga", 0.7255, 0.7317, 0.4979], ["Ba", 0.9689, 0.4769, 0.3491], ["Ba", 0.6462, 0.264, 0.7028], ["Ga", 0.6947, 0.7372, 0.7544], ["O", 0.4035, 0.1563, 0.3406], ["Ga", 0.691, 0.5162, 0.5714], ["O", 0.0129, 0.7888, 0.668], ["O", 0.0649, 0.8644, 0.4276], ["Ba", 0.4387, 0.6815, 0.614], ["O", 0.3459, 0.1215, 0.6059], ["Ga", 0.437, 0.0343, 0.2536], ["Ga", 0.6519, 0.146, 0.2152], ["O", 0.5989, 0.4943, 0.6882], ["O", 0.1344, 0.0733, 0.2798], ["O", 0.2508, 0.8559, 0.1959], ["O", 0.803, 0.3674, 0.0619], ["Ga", 0.0733, 0.0695, 0.7248], ["O", 0.9772, 0.6339, 0.4821], ["Ga", 0.0133, 0.294, 0.8078], ["O", 0.8899, 0.268, 0.7223], ["Ga", 0.3995, 0.4299, 0.8142], ["O", 0.573, 0.0554, 0.513], ["Ga", 0.2747, 0.4877, 0.0181], ["Ga", 0.9341, 0.2374, 0.5816], ["O", 0.3712, 0.4999, 0.1361], ["O", 0.6696, 0.6605, 0.882], ["O", 0.9341, 0.1691, 0.0368], ["O", 0.9379, 0.0098, 0.7381], ["Ga", 0.3776, 0.2695, 0.6069], ["Ga", 0.6451, 0.5029, 0.8373], ["O", 0.0096, 0.3528, 0.5131], ["O", 0.1091, 0.3751, 0.7249], ["O", 0.682, 0.5967, 0.4387], ["O", 0.5857, 0.8928, 0.9583], ["O", 0.4399, 0.6024, 0.346], ["Ga", 0.0427, 0.8638, 0.0167], ["Ga", 0.4991, 0.9271, 0.4894], ["O", 0.6315, 0.3537, 0.8917], ["O", 0.5828, 0.0139, 0.2203], ["O", 0.8103, 0.3447, 0.29], ["O", 0.8011, 0.4941, 0.8316], ["O", 0.1311, 0.4949, 0.0621], ["O", 0.8979, 0.851, 0.9555], ["O", 0.2918, 0.616, 0.9434], ["Ga", 0.8623, 0.7457, 0.0679], ["Ga", 0.5531, 0.9402, 0.817], ["O", 0.1916, 0.5067, 0.3027], ["Ba", 0.4007, 0.1807, 0.9582], ["Ga", 0.3468, 0.9989, 0.6892], ["Ga", 0.8639, 0.4655, 0.9621], ["O", 0.0087, 0.3306, 0.1912], ["O", 0.9196, 0.6019, 0.0246], ["O", 0.746, 0.3829, 0.5235], ["O", 0.3459, 0.0578, 0.1339], ["O", 0.5992, 0.2167, 0.0906], ["O", 0.7942, 0.8444, 0.7587], ["Ba", 0.5565, 0.776, 0.2656], ["Ga", 0.8735, 0.2633, 0.1599], ["Ga", 0.0733, 0.1333, 0.0005], ["Ga", 0.936, 0.8671, 0.7954], ["O", 0.0887, 0.6024, 0.8312], ["O", 0.8005, 0.1319, 0.2009], ["O", 0.4973, 0.5227, 0.8933], ["Ga", 0.6213, 0.7522, 0.9943], ["O", 0.4269, 0.2976, 0.7478], ["O", 0.5682, 0.8165, 0.7268], ["O", 0.595, 0.8084, 0.4814], ["O", 0.9912, 0.3813, 0.9319], ["O", 0.7474, 0.6541, 0.6336], ["O", 0.5997, 0.4702, 0.1122], ["Ga", 0.0737, 0.3525, 0.0587], ["Ba", 0.7546, 0.9931, 0.6147], ["Ba", 0.5895, 0.4423, 0.3227], ["Ga", 0.6523, 0.3483, 0.0392], ["O", 0.0729, 0.1641, 0.6031], ["O", 0.8344, 0.8324, 0.4779], ["O", 0.172, 0.2373, 0.0543], ["O", 0.6334, 0.2215, 0.3503], ["O", 0.324, 0.3759, 0.936], ["O", 0.3265, 0.5215, 0.7194], ["Ba", 0.7624, 0.0407, 0.9711], ["Ba", 0.2191, 0.2681, 0.2875], ["O", 0.4978, 0.6973, 0.0662], ["O", 0.3876, 0.8935, 0.5865], ["Ba", 0.9311, 0.9883, 0.3057], ["Ga", 0.1471, 0.8289, 0.7302], ["Ga", 0.7667, 0.2744, 0.4131], ["Ga", 0.2375, 0.6085, 0.8016], ["Ga", 0.4922, 0.5487, 0.0443], ["Ga", 0.0698, 0.6129, 0.9792], ["O", 0.2664, 0.7441, 0.7381], ["O", 0.2631, 0.3182, 0.5188]]}, "structure_after_r2scan": {"lattice_angstrom": [[12.536, 0.046, 0.024], [0.046, 11.987, -0.098], [0.024, -0.098, 11.906]], "sites_fractional": [["Ga", 0.2099, 0.9979, 0.1802], ["Ba", 0.108, 0.7197, 0.2718], ["Ba", 0.9606, 0.5402, 0.6746], ["Ba", 0.3214, 0.8217, 0.9992], ["Ga", 0.1351, 0.3097, 0.589], ["O", 0.723, 0.7498, 0.1103], ["O", 0.427, 0.9237, 0.3589], ["O", 0.0766, 0.8751, 0.8605], ["Ga", 0.5131, 0.1767, 0.4364], ["Ga", 0.9738, 0.7821, 0.5136], ["O", 0.8441, 0.1619, 0.4796], ["O", 0.1895, 0.966, 0.6884], ["Ga", 0.3327, 0.5559, 0.2927], ["O", 0.1163, 0.9915, 0.054], ["O", 0.4053, 0.9803, 0.8307], ["O", 0.6332, 0.0648, 0.7894], ["O", 0.1202, 0.7351, 0.0443], ["O", 0.9527, 0.8259, 0.1618], ["O", 0.4927, 0.3016, 0.5221], ["Ba", 0.2308, 0.983, 0.455], ["O", 0.0854, 0.1576, 0.845], ["Ga", 0.729, 0.735, 0.4956], ["Ba", 0.9545, 0.4763, 0.344], ["Ba", 0.6363, 0.2634, 0.696], ["Ga", 0.6979, 0.7417, 0.7542], ["O", 0.4072, 0.1634, 0.3311], ["Ga", 0.6971, 0.5194, 0.5696], ["O", 0.0104, 0.782, 0.6705], ["O", 0.0607, 0.8697, 0.4313], ["Ba", 0.4391, 0.6725, 0.6162], ["O", 0.3386, 0.1198, 0.6104], ["Ga", 0.4368, 0.0328, 0.2495], ["Ga", 0.6506, 0.1432, 0.2107], ["O", 0.6011, 0.5024, 0.683], ["O", 0.14, 0.082, 0.2861], ["O", 0.2406, 0.8552, 0.215], ["O", 0.7992, 0.3641, 0.0552], ["Ga", 0.0734, 0.0636, 0.7191], ["O", 0.9778, 0.6356, 0.4762], ["Ga", 0.0112, 0.2898, 0.806], ["O", 0.8929, 0.2639, 0.7173], ["Ga", 0.402, 0.4292, 0.8221], ["O", 0.5681, 0.0623, 0.5187], ["Ga", 0.276, 0.4901, 0.0293], ["Ga", 0.9382, 0.2331, 0.5739], ["O", 0.3742, 0.5166, 0.1444], ["O", 0.672, 0.6625, 0.8825], ["O", 0.9366, 0.1617, 0.0357], ["O", 0.9401, 0.0071, 0.7281], ["Ga", 0.373, 0.269, 0.6092], ["Ga", 0.6466, 0.5071, 0.835], ["O", 0.0127, 0.3486, 0.5042], ["O", 0.1043, 0.3729, 0.7238], ["O", 0.6884, 0.5978, 0.4329], ["O", 0.5967, 0.9, 0.958], ["O", 0.4436, 0.6064, 0.3654], ["Ga", 0.0395, 0.8611, 0.0189], ["Ga", 0.5009, 0.9291, 0.495], ["O", 0.6327, 0.3576, 0.887], ["O", 0.5787, 0.0126, 0.2146], ["O", 0.8051, 0.3425, 0.2841], ["O", 0.8005, 0.4951, 0.8263], ["O", 0.1335, 0.4932, 0.0661], ["O", 0.8994, 0.8473, 0.9547], ["O", 0.2921, 0.6146, 0.9456], ["Ga", 0.8609, 0.7453, 0.0691], ["Ga", 0.5524, 0.9413, 0.8158], ["O", 0.2013, 0.514, 0.3102], ["Ba", 0.4126, 0.176, 0.9607], ["Ga", 0.3432, 0.9949, 0.693], ["Ga", 0.8622, 0.4637, 0.958], ["O", 0.0006, 0.3304, 0.1894], ["O", 0.9207, 0.5992, 0.026], ["O", 0.7472, 0.3816, 0.5227], ["O", 0.3448, 0.0429, 0.1283], ["O", 0.5959, 0.2225, 0.0912], ["O", 0.792, 0.8533, 0.7627], ["Ba", 0.5639, 0.7774, 0.2686], ["Ga", 0.8702, 0.2598, 0.1526], ["Ga", 0.0743, 0.13, 0.0009], ["Ga", 0.9346, 0.8661, 0.7924], ["O", 0.0907, 0.599, 0.8312], ["O", 0.7944, 0.1274, 0.191], ["O", 0.4994, 0.5281, 0.8908], ["Ga", 0.6231, 0.7571, 0.9965], ["O", 0.4287, 0.295, 0.7514], ["O", 0.5711, 0.8142, 0.7255], ["O", 0.605, 0.8174, 0.4822], ["O", 0.9893, 0.3814, 0.9321], ["O", 0.7552, 0.6567, 0.6322], ["O", 0.5976, 0.4769, 0.1118], ["Ga", 0.0724, 0.352, 0.0594], ["Ba", 0.7539, 0.9975, 0.6094], ["Ba", 0.5858, 0.4418, 0.3231], ["Ga", 0.6515, 0.3521, 0.0375], ["O", 0.0736, 0.1585, 0.5953], ["O", 0.8357, 0.8348, 0.4774], ["O", 0.1686, 0.2362, 0.0556], ["O", 0.6345, 0.2195, 0.3518], ["O", 0.3372, 0.3759, 0.952], ["O", 0.3259, 0.5125, 0.7221], ["Ba", 0.7682, 0.0387, 0.9595], ["Ba", 0.2184, 0.2773, 0.2967], ["O", 0.4995, 0.7067, 0.0656], ["O", 0.3917, 0.8891, 0.5893], ["Ba", 0.9414, 0.0017, 0.3042], ["Ga", 0.1431, 0.8232, 0.7322], ["Ga", 0.7662, 0.2712, 0.4093], ["Ga", 0.2355, 0.6021, 0.8022], ["Ga", 0.4905, 0.5551, 0.0445], ["Ga", 0.0676, 0.6084, 0.9816], ["O", 0.2598, 0.7373, 0.7337], ["O", 0.2609, 0.318, 0.5204]]}, "run_times": ["r²SCAN and HSE06 on the channel's crystal in our DFT code (4 atoms): 11 s on 16 vCPUs (Intel Xeon).", "melt, quench and vibrations of the glass with PET-MAD, 6 runs (113 atoms): 2,467 to 2,678 s each on 4 vCPUs (AMD EPYC).", "r²SCAN relaxation of the glass in our DFT code, 6 runs (113 atoms): 236 to 598 s each on 16 vCPUs (AMD EPYC, Intel Xeon).", "levels of the glass in our DFT code, once with HSE06 and twice with dielectric-dependent PBE0, 6 runs (113 atoms): 511 to 1,018 s each on 16 vCPUs (AMD EPYC, Intel Xeon).", "melt and quench of the insulator on the channel with PET-MAD, 10 runs (297 atoms): 653 to 1,509 s each on 16 vCPUs (AMD EPYC).", "r²SCAN relaxation of the stack in our DFT code, 10 runs (387 atoms): 439 to 1,197 s each on 16 vCPUs (Intel Xeon)."]}